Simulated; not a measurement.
{"formula": "Y4NiS3", "space_group": "P2/c", "property": "plasma frequency and Fermi velocity", "method": {"name": "r²SCAN", "program": "The DFT code and BoltzTraP2 26.3.1", "known_error": "In our tests on 28 metals, its plasma frequencies missed the measured ones by 13% in the median and were mostly too high, most of all in the magnets Fe and FeSn, at 1.7 and 2.6 times the measured."}, "notes": ["BoltzTraP2 interpolated the bands from 1310 irreducible k-points. The sums over the Fermi surface are at 300 K, without spin–orbit coupling. The plasma frequency is Drude's, unscreened. All electrons are taken to have one mean free path λ, which isn't calculated. Correlations that make electrons heavier are left out."], "structure": {"cell": {"a": 6.919, "b": 7.881, "c": 6.707, "beta": 109.27}, "sites": [["Y", "4g", 0.2408, 0.1381, 0.4917], ["Y", "4g", 0.2419, 0.3784, 0.0035], ["Ni", "2e", 0, 0.3806, 0.25], ["S", "2e", 0, 0.8808, 0.25], ["S", "2f", 0.5, 0.1148, 0.25], ["S", "2f", 0.5, 0.6283, 0.25]], "relaxed_in": "r²SCAN", "starting_structure": "a calculated one from the Alexandria database"}, "values": {"plasma_frequency_eV": 1.91, "rms_fermi_velocity_1e5_m_per_s": 2.82, "resistivity_times_mean_free_path_1e-16_ohm_m2": 40.0, "lowest_plasma_frequency_eV": 1.64, "highest_plasma_frequency_eV": 2.13, "resistivity_times_mean_free_path_along_best_axis_1e-16_ohm_m2": 32.3, "resistivity_times_mean_free_path_along_worst_axis_1e-16_ohm_m2": 51.8}, "ground_state": {"method": "r²SCAN", "program": "dft", "energy_above_hull_meV_per_atom": 29, "magnetic_order": "none"}, "notes_on_the_results": {"notes": ["The plasma frequency is 2.13 eV at 9° from the normal to the ab plane, 1.93 at 9° from a and 1.64 along b, with a root mean square of 1.91. On their own k-mesh, these sums have 0.38 states per eV and atom at the Fermi level.", "The resistivity times λ is 32.3 × 10⁻¹⁶ Ω m² normal to the ab plane, 40.4 along a and 51.8 along b, with a harmonic mean of 40.0."]}, "run_times": {"this_property": ["r²SCAN single point with band energies, 7 runs (16 atoms, 144 k-points): from 17 s (bands at 72 k-points) to 58 s (bands at 1,310 k-points) on 16 vCPUs (AMD EPYC), summing to 3.7 min.", "BoltzTraP2, band interpolation and Boltzmann transport, 4 runs (16 atoms, 8 bands): from 3 s (72 irreducible k-points) to 7 s (1,310 irreducible k-points) on 4 vCPUs (AMD EPYC), summing to 17 s.", "Together these used 61 vCPU-minutes."]}}